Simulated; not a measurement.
{"formula": "CeBS3", "space_group": "Pna2_1", "property": "surface energy and band edges", "of": {"face": "(1 1 0)", "termination": "half a plane of S, with half a plane of S at 0.34 Å, B at 1.02 Å, half a plane of S at 1.23 Å, half a plane of S at 1.55 Å and B at 1.92 Å beneath it as cut"}, "method": {"name": "r²SCAN on a slab", "program": "dft"}, "notes": ["The cut isn't flat, but goes round some atoms.", "The cut breaks 16.0 Ce–S (2.89 to 3.26 Å) bonds per nm², for the two new faces together.", "The slab is bare and stoichiometric. A learned potential (PET-OMat) chose its cut and starting positions, from which r²SCAN relaxed it.", "The remaining notes are on the crystal's structure and ground state.", "r²SCAN leaves the 4f electron of trivalent Ce at the Fermi level, which can make an insulator a metal. A partly filled 4f shell has several states in r²SCAN, and a calculation can end in one that is up to 0.1 eV per atom above the lowest.", "r²SCAN can choose the wrong magnetic order, or give one to a crystal that really has none."], "caution": "Some of these results are doubtful; see the notes after them.", "values": {"surface_energy_J_per_m2": null, "ionisation_energy_eV": null, "electron_affinity_eV": null}, "structure": {"cell": {"a": 7.687, "b": 6.023, "c": 8.979}, "sites": [["Ce", "4a", 0.115, 0.0733, 0], ["B", "4a", 0.147, 0.5953, 0.1711], ["S", "4a", 0.0023, 0.5941, 0.0132], ["S", "4a", 0.2029, 0.8658, 0.7024], ["S", "4a", 0.1721, 0.835, 0.2931]], "relaxed_in": "r²SCAN", "starting_structure": "a measured one from the Crystallography Open Database", "slab": {"atoms": 60, "thickness_A": 14.2, "surface_cell": {"a": 8.98, "b": 9.77, "gamma": 90.0}}}, "ground_state": {"method": "r²SCAN", "program": "dft", "energy_above_hull_meV_per_atom": 0, "magnetic_order": "ferromagnetic"}, "notes_on_the_results": {"notes": ["The slab, or the cell that it's set against, may not have kept the crystal's state of spins and orbitals. More than 3.5 Å below the face, neighbouring atoms move 0.5 Å against each other as the slab relaxes, so it may no longer be a piece of this crystal. So its figures are unreliable, and none is given as a value.", "The remaining notes are on the crystal's structure and ground state.", "Beside the open 4f shell of trivalent Ce, the gap in r²SCAN usually opens at the 4f levels, and one of this size was typically a third of HSE06's in our tests."], "on_the_method": {"known_error": "None applies, since it gives no value."}}, "run_times": {"this_property": ["The learned potential PET-OMat, first guess at the structure, which DFT may not use (20 atoms): 11 s on 4 vCPUs (AMD EPYC).", "The learned potential PET-OMat, screening and relaxations of candidate slabs, 3 runs (at most 96 atoms): from 92 s (1 face) to 4.5 min (13 faces) on 16 vCPUs, summing to 8.6 min.", "r²SCAN relaxation in a fixed cell, with its SCF unconverged, 8 runs (spin-polarised, cell with vacuum): from 6.6 min (40 atoms, 12 k-points) to 75 min (100 atoms, 9 k-points) on 16 vCPUs, summing to 3.1 h.", "r²SCAN relaxation in a fixed cell, with its SCF unconverged (60 atoms, 9 k-points, spin-polarised, cell with vacuum): 26 min on 32 vCPUs (Intel Xeon).", "r²SCAN relaxation in a fixed cell, 6 runs (spin-polarised, cell with vacuum): from 25 min (40 atoms, 12 k-points, 7 steps) to 4.0 h (100 atoms, 9 k-points, 8 steps) on 32 vCPUs, summing to 11 h.", "r²SCAN single point, 6 runs (spin-polarised): from 3.5 min (20 atoms, 96 k-points) to 34 min (40 atoms, 16 k-points, cell with vacuum) on 16 vCPUs (AMD EPYC), summing to 88 min.", "r²SCAN single point, 3 runs (60 atoms, spin-polarised, cell with vacuum): from 43 min (20 k-points) to 89 min (12 k-points) on 32 vCPUs (AMD EPYC), summing to 3.3 h.", "r²SCAN single point, with its SCF unconverged, 5 runs (spin-polarised, cell with vacuum): from 19 min (60 atoms, 12 k-points) to 3.9 h (100 atoms, 12 k-points) on 16 vCPUs, summing to 8.0 h.", "r²SCAN single point with band energies, with its SCF unconverged (60 atoms, 20 k-points, bands at 16 k-points, spin-polarised, cell with vacuum): 26 min on 16 vCPUs (Intel Xeon).", "r²SCAN single point with band energies (60 atoms, 20 k-points, bands at 16 k-points, spin-polarised, cell with vacuum): 96 min on 32 vCPUs (Intel Xeon).", "r²SCAN single point with band energies (20 atoms, 24 k-points, bands at 1 k-point, spin-polarised): 4.0 min on 4 vCPUs (AMD EPYC).", "r²SCAN single point with band energies (20 atoms, 54 k-points, bands at 1 k-point, spin-polarised): 2.2 min on 16 vCPUs (Intel Xeon).", "HSE06 single point with band energies (20 atoms, 24 k-points, bands at 3 k-points, spin-polarised): 19 min on 16 vCPUs (AMD EPYC).", "HSE06 single point, with its SCF unconverged, 2 runs (40 atoms, 6 k-points, spin-polarised, cell with vacuum): 5.8 to 7.7 min each on 16 vCPUs (AMD EPYC).", "r²SCAN single point, out of memory (100 atoms, 12 k-points, spin-polarised, cell with vacuum): 3 s on 32 vCPUs (Intel Xeon).", "Together these used 728 vCPU-hours.", "These runs were for 4 cuts of its faces together."]}}